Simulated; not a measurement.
{"formula": "Hf2Ta2Al3", "space_group": "P6/mmm", "property": "optical response and colour of a metal", "method": {"name": "r²SCAN", "program": "dft", "known_error": "In our tests on 21 metals, its reflectance near 633 nm missed the measured one by 4 percentage points in the median, but by 19 to 28 in copper, TiN and AuAl₂, and in an earlier test by 38 in VN."}, "notes": ["The spectrum is that of independent particles, without local fields or spin–orbit coupling. The free electrons' damping isn't calculated, but taken as 0.1 eV. The transitions between bands are smeared by 0.1 eV, and their lifetimes, which would smooth peaks and dips, are left out.", "A reflectance is a flat surface's at normal incidence, and the colour is that of its mirror reflection in daylight. They and ε are means over polarisations. The film is free-standing and has that mean ε, and the sunlight is AM1.5G. The sphere is far smaller than the wavelength, and a value for a range is a mean over photon energy.", "The lowest plasmon is taken as the first energy at which ε₁ rises through zero with an ε₂ under 2, or under 5 if that zero is sharp. The strongest peak of energy loss can lie far higher. Over 8 eV ε₁ often grazes zero, so the plasmon can be many eV wide, and another zero could have counted. Its energy hasn't been tested against measurement."], "values": {"unscreened_plasma_energy_of_free_electrons_eV": 3.34, "least_unscreened_plasma_energy_over_polarisations_eV": 2.77, "polarisation_of_plasmon_and_onset": "across c", "lowest_plasmon_eV": 18.71, "interband_onset_eV": null, "reflectance_percent": {"450 nm": 60, "550 nm": 62, "633 nm": 62, "650 nm": 63}, "permittivity_at_633_nm": {"ε1": -4.3, "ε2": 30}, "interband_ε2": {"0.5 eV": 60, "0.75 eV": 56, "1 eV": 44, "1.25 eV": 39, "1.5 eV": 39, "2 eV": 29, "3 eV": 12, "5 eV": 8.2}, "plasmonic_quality_−ε1/ε2_at_633_nm": 0.14, "colour_CIELAB": {"L*": 83, "a*": -2, "b*": 2, "C*": 3}, "sunlight_absorbed_by_an_opaque_piece_percent": 38, "daylight_through_a_10_nm_film_percent": 16, "width_of_hyperbolic_range_eV": 0.0, "absorption_of_a_small_sphere_in_water_um2_per_um3": {"400 to 700 nm": 14, "700 to 1350 nm": 3.5}, "mean_interband_ε2_from_800_to_2500_nm": 47}, "structure": {"cell": {"a": 5.205, "c": 5.289}, "sites": [["Hf", "2c", "1/3", "2/3", 0], ["Ta", "2e", 0, 0, 0.2377], ["Al", "3g", 0.5, 0, 0.5]], "relaxed_in": "r²SCAN", "starting_structure": "a calculated one, made by putting other elements into a structure from the Materials Project or the Crystallography Open Database and relaxing it with the learned potential PET-OMat"}, "ground_state": {"method": "r²SCAN", "program": "dft", "energy_above_hull_meV_per_atom": 0, "magnetic_order": "none"}, "notes_on_the_results": {"notes": ["The free electrons' plasma energy is 3.34 eV (3.6 across c and 2.8 along c). The plasmon is given for light polarised across c, where the crystal conducts best. That polarisation's ε₁ first rises through zero at 0.47 eV, but with an ε₂ of 60 that is too damped to count as a plasmon. The lowest zero that is sharp, or has little loss, is the plasmon at 18.71 eV.", "Up to 8 eV, the mean ε₂ of the transitions between bands has a local peak of 11 at 6.1 eV. For light polarised across c, the ε₂ of the transitions between bands is already over 1 at 0.3 eV, the lowest energy that is looked at, so no onset is given. A clear window, in which it stays under 1 just above the plasmon, is looked for only where the plasmon lies under 5 eV.", "The absorption of a small sphere of it in water has no strong, clear peak between 0.5 and 5 eV, but rises to 56 μm² per μm³ by 5 eV. The sphere's plasmon needs ε₁ near −3.5 and a small ε₂.", "From 4.03 eV to 4.55 eV, ε₁ is negative for one polarisation and positive for another, and that is the widest of several such stretches. But to count as hyperbolic it has to be larger in size than ε₂ in both, and no such range is 0.05 eV wide. Within that stretch it comes nearest at 4.32 eV, where ε is −1.2 + 9.6i across c and 0.93 + 11i along c."]}, "run_times": {"this_property": ["r²SCAN single point with independent-particle optics (7 atoms, 648 k-points, 102 bands, k·p interpolation between the k-points): 52 s on 4 vCPUs (AMD EPYC)."]}}